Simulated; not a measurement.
{"formula": "RbCaFe4As4", "space_group": "P4/mmm", "property": "Raman spectrum", "method": {"name": "harmonic modes at Γ, from force constants by displacements in r²SCAN", "program": "The DFT code, with our own scripts for the modes and their symmetries", "known_error": "In our tests on 8 metals, half of 23 measured Raman lines were met within 2.1%, but three were 13 to 15% off."}, "notes": ["Only a few kinds of bond are examined in naming a mode's motion, so it may also stretch others.", "The lines' areas aren't calculated.", "The magnetic order has less symmetry than the atoms, and the modes are averaged over its domains, so any splitting that it causes is left out.", "Scattering by magnons is left out.", "The k-points can move a metal's low modes far: in our tests a denser mesh raised one by half in one metal, and made a large imaginary one real in another.", "The remaining notes are on the crystal's structure and ground state.", "r²SCAN puts the magnetic metals Cr, Fe and Co too low in energy beside many of their compounds, so one that has been made can seem unstable, most of all where that element is among its competing phases.", "In square sheets of Fe in tetrahedra, r²SCAN gives moments that are too large, and often a gap. Real crystals with such sheets are mostly metals, with smaller moments or, as in FeSe and LiFeAs, no magnetic order.", "r²SCAN can give a metal moments that are too large, or that the real one lacks, and can choose the wrong order."], "caution": "Some of these results are doubtful; see the notes after them.", "values": {"lines_allowed_by_symmetry": 8, "strongest_line_cm-1": null, "strongest_line_percent_of_area": null, "strongest_line_efficiency_1e-9_per_cm_per_sr": null, "total_efficiency_1e-9_per_cm_per_sr": null, "lines": [{"frequency_cm-1": 34, "symmetry": "Eg", "kinetic_energy_and_motion": "As 56%, Fe 44%"}, {"frequency_cm-1": 70, "symmetry": "A1g", "kinetic_energy_and_motion": "As 54%, Fe 46%"}, {"frequency_cm-1": 96, "symmetry": "Eg", "kinetic_energy_and_motion": "As 67%, Fe 33%"}, {"frequency_cm-1": 187, "symmetry": "A1g", "kinetic_energy_and_motion": "As 100%"}, {"frequency_cm-1": 198, "symmetry": "B1g", "kinetic_energy_and_motion": "Fe 100%; stretches Fe–As"}, {"frequency_cm-1": 233, "symmetry": "Eg", "kinetic_energy_and_motion": "Fe 58%, As 42%; stretches Fe–As"}, {"frequency_cm-1": 250, "symmetry": "Eg", "kinetic_energy_and_motion": "Fe 64%, As 36%; stretches Fe–As"}, {"frequency_cm-1": 272, "symmetry": "A1g", "kinetic_energy_and_motion": "Fe 54%, As 46%; stretches Fe–As"}], "optical_modes_by_where_symmetry_allows_them": {"Raman": "3A1g + B1g + 4Eg", "infrared": "4A2u + 5Eu", "neither Raman nor infrared": "B2u"}}, "structure": {"cell": {"a": 3.911, "c": 13.468}, "sites": [["Rb", "1a", 0, 0, 0], ["Ca", "1d", 0.5, 0.5, 0.5], ["Fe", "4i", 0, 0.5, 0.272], ["As", "2g", 0, 0, 0.3804], ["As", "2h", 0.5, 0.5, 0.1669]], "relaxed_in": "r²SCAN", "starting_structure": "a calculated one from the Materials Project"}, "ground_state": {"method": "r²SCAN", "program": "dft", "energy_above_hull_meV_per_atom": 25, "magnetic_order": "antiferromagnetic"}, "notes_on_the_results": {"notes": ["In r²SCAN the crystal has no gap, so any laser would be in resonance.", "Its harmonic spectrum, by frozen waves, has a mode of 53i cm⁻¹ at Z, so the crystal may distort at 0 K, and all of this is for the undistorted structure. r²SCAN can invent an imaginary mode in a magnetic metal: in our test it gave a stable ferromagnet (hcp Co) a large one, in two programs.", "The remaining notes are on the crystal's structure and ground state.", "In its magnetic order, a distortion strains the crystal by up to 1.7%, which is averaged out in the structure that is given."]}, "run_times": {"this_property": ["r²SCAN finite-difference Γ-point phonons with their ground state (20 atoms, 240 k-points, spin-polarised): 72 min on 16 vCPUs (AMD EPYC)."]}}